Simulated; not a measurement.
{"formula": "Fr4K2BiSb", "space_group": "P-6m2", "property": "spin–orbit splittings at the band edges", "method": {"name": "r²SCAN with spin–orbit coupling", "program": "dft", "known_error": "In our tests on 11 semiconductors with no atom heavier than tellurium, r²SCAN's split-off energies were typically 5% under the measured ones (in Carrier and Wei, arXiv:cond-mat/0403409), while its gaps are usually too narrow, and its spin splittings have had only one test against measurement (Sakano et al., arXiv:1205.3005)."}, "notes": ["The bands, and so the gap, were made self-consistent with spin–orbit coupling, with no atom moved.", "The remaining notes are on the crystal's structure and ground state.", "Nearly all the compounds of Fr from which the hull is built are copies of like elements' compounds, so a missing competing phase is likelier than usual.", "Without spin–orbit coupling, the gap in r²SCAN+rVV10 of a compound of Pb, Bi or Po can be far wider than the real one, as it is in PbTe and Bi₂Te₃.", "With spin–orbit coupling a gap in r²SCAN+rVV10 is usually too narrow, so it needn't be nearer the real one than the gap without."], "values": {"r²SCAN_gap_without_the_coupling_eV": 0.19, "r²SCAN_gap_with_the_coupling_eV": 0.0}, "structure": {"cell": {"a": 6.267, "c": 12.349}, "sites": [["Fr", "2g", 0, 0, 0.3365], ["Fr", "2h", "1/3", "2/3", 0.1672], ["K", "1e", "2/3", "1/3", 0], ["K", "1f", "2/3", "1/3", 0.5], ["Bi", "1a", 0, 0, 0], ["Sb", "1d", "1/3", "2/3", 0.5]], "relaxed_in": "r²SCAN+rVV10", "starting_structure": "a guess, made by putting other elements into another crystal's structure, with its cell estimated from like compounds, by learned potentials and a fit to DFT's volumes"}, "ground_state": {"method": "r²SCAN+rVV10", "program": "dft", "energy_above_hull_meV_per_atom": 8, "magnetic_order": "none"}, "notes_on_the_results": {"notes": ["With the coupling any gap is under 0.05 eV in this functional, so there are no band edges to tell of.", "The remaining notes are on the crystal's structure and ground state.", "Spin–orbit coupling takes the ground state's density of states at the Fermi level from 0.00 to 0.53 per eV per atom."]}, "run_times": {"this_property": ["r²SCAN single point, 2 runs (8 atoms): 17 s (32 k-points) and 26 s (108 k-points) on 4 vCPUs (Intel Xeon).", "r²SCAN single point with band energies, 2 runs (8 atoms, 75 k-points): 50 s (bands at 18 k-points) and 84 s (bands at 56 k-points) on 4 vCPUs (Intel Xeon).", "r²SCAN+SOC single point with band energies (8 atoms, 75 k-points, with a search for the band edges over many further k-points): 5.2 min on 16 vCPUs (Intel Xeon).", "Together these used 94 vCPU-minutes."]}}